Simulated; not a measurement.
{"formula": "Zr6Ga2C", "space_group": "P2_1/c", "property": "Bader charges", "method": {"name": "r²SCAN, with Bader's analysis of the density", "program": "our DFT code", "known_error": "In our tests on over 100 crystals, our DFT code's and VASP's mean charges of an element differed by 0.01 e in the median, and by about 0.3 e at most, in perchlorates, where our DFT code's match a calculation with all the electrons."}, "notes": ["Sites are numbered by element in the order of the structure's list, and are given only where an element's atoms differ by 0.05 e or more.", "A Bader charge is not an oxidation state: in a salt it's usually smaller, and in an alloy it also counts how the atoms share the space.", "Our own script averages the atoms' charges, and gives any maximum of the density on a bond between two like atoms of a non-metal or metalloid to those atoms.", "Electrons between the atoms, as in an electride, count as an atom's unless the density has a maximum there."], "caution": "The crystal's structure or ground state is in some doubt; see the notes after the results.", "values": {"mean_charges_e": {"Zr": 1.05, "Ga": -2.03, "C": -2.24}, "charges_of_unlike_sites_e": {"Zr1": 1.14, "Zr2": 0.97, "Zr3": 1.03}, "mean_basin_volumes_Å3": {"Zr": 18.7, "Ga": 25.7, "C": 14.8}}, "structure": {"cell": {"a": 5.792, "b": 7.072, "c": 10.359, "beta": 122.75}, "sites": [["Zr", "4e", 0.137, 0.0279, 0.2546], ["Zr", "4e", 0.1929, 0.7015, 0.0491], ["Zr", "4e", 0.3812, 0.1664, 0.0461], ["Ga", "4e", 0.3157, 0.1113, 0.7442], ["C", "2a", 0, 0, 0]], "relaxed_in": "r²SCAN", "starting_structure": "a calculated one from the Alexandria database"}, "ground_state": {"method": "r²SCAN", "program": "our DFT code", "energy_above_hull_meV_per_atom": 98, "magnetic_order": "ferromagnetic", "kind_of_order_is_decided_in_this_method": false}, "notes_on_the_results": {"notes": ["The remaining notes are on the crystal's structure and ground state.", "The magnetic order is undecided, since the lowest states are too close to rank with confidence. DFT often gives a metal weak moments that the real one lacks, so this one's may not be real."]}, "run_times": {"this_property": ["Our DFT code, r²SCAN single point with Bader charges (18 atoms, 240 k-points, spin-polarised): 92 s on 16 vCPUs (AMD EPYC)."]}}